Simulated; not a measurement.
{"formula": "HgSbAs", "space_group": "R3m", "property": "electric field gradients and quadrupole couplings", "method": {"name": "r²SCAN+rVV10", "program": "dft", "known_error": "These runs use's own PAW data, which differ from the ground state's."}, "notes": ["The gradients are for atoms at rest. Vzz is the tensor's principal value of largest size. A coupling is the size of eQVzz/h, for the isotope's tabulated quadrupole moment Q (Stone, IAEA, INDC(NDS)-0833, 2021).", "Spin–orbit coupling is left out, which can move the gradients at and beside Hg and Sb. In our tests it moved some heavy elements' by next to nothing, and Bi's in Bi₂Se₃ by over half.", "We haven't compared a gradient at Hg with measurement, so the known error doesn't cover it."], "caution": "Some of these results are doubtful; see the notes after them.", "structure": {"cell": {"a": 3.865, "c": 19.98}, "sites": [["Hg", "3a", 0, 0, 0], ["Sb", "3a", 0, 0, 0.4699], ["As", "3a", 0, 0, 0.2113]], "relaxed_in": "r²SCAN+rVV10", "starting_structure": "a calculated one from the Alexandria database"}, "values": {"sites": {"Hg": {"Vzz_1e21_V_per_m2": -4.57, "asymmetry": 0.0, "Vzz_axis": "along c", "isotope": "201Hg", "quadrupole_coupling_size_MHz": 42.8, "highest_NQR_line_MHz": 21.4}, "Sb": {"Vzz_1e21_V_per_m2": -11.3, "asymmetry": 0.0, "isotope": "121Sb", "quadrupole_coupling_size_MHz": 148, "highest_NQR_line_MHz": 44.4}, "As": {"Vzz_1e21_V_per_m2": -2.17, "asymmetry": 0.0, "isotope": "75As", "quadrupole_coupling_size_MHz": 16.3, "highest_NQR_line_MHz": 8.15}}}, "ground_state": {"method": "r²SCAN+rVV10", "program": "dft", "energy_above_hull_meV_per_atom": 75, "magnetic_order": "none"}, "notes_on_the_results": {"notes": ["At Sb and As, a coarser mesh of k-points may change the gradient by up to a quarter, or by 0.04 × 10²¹ V/m² where it is small.", "The remaining notes are on the crystal's structure and ground state.", "The crystal's strongest bonds, judged by their lengths, formed layers before its relaxation, and now form a three-dimensional network."]}, "run_times": {"this_property": ["r²SCAN+rVV10 single point with electric field gradients (3 atoms, 13,500 k-points): 3.0 min on 4 vCPUs (Intel Xeon).", "r²SCAN+rVV10 single point with electric field gradients on a coarser k-mesh as a check (3 atoms, 5,324 k-points): 83 s on 4 vCPUs (Intel Xeon).", "Together these used 18 vCPU-minutes."]}}